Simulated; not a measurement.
{"formula": "K7BaY2B15O30", "space_group": "R32", "property": "point defect", "of": {"defect": "F on O's site", "site": ["O", "18f", 0.0367, 0.1455, 0.6314]}, "method": {"name": "HSE06 supercell at one k-point, with the atoms held where r²SCAN left them after a search in PBEsol, and corrected for its size", "program": "VASP 6.6.1, with our DFT code for the band gap and the permittivities, and pydefect 0.10.1 for the correction"}, "notes": ["Only the nearest neighbours are listed, so longer bonds may be left out.", "The remaining notes are on the crystal's structure and ground state.", "The gap in r²SCAN is typically 20 to 30% too narrow, by our tests."], "caution": "Some of these results are doubtful; see the notes after them.", "values": {"host_band_gap_eV": 6.18, "stable_charges": [1, 0, -1], "transition_levels": [{"charges": "+1/0", "above_valence_band_eV": 5.23, "below_conduction_band_eV": 0.94}, {"charges": "0/-1", "above_valence_band_eV": 5.58, "below_conduction_band_eV": 0.6}]}, "structure": {"cell": {"a": 13.005, "c": 15.849}, "sites": [["K", "3a", 0, 0, 0], ["K", "9d", 0.4888, 0, 0], ["K", "9e", 0.4656, 0, 0.5], ["Ba", "3b", 0, 0, 0.5], ["Y", "6c", 0, 0, 0.2685], ["B", "9d", 0.7484, 0, 0], ["B", "18f", 0.0795, 0.544, 0.2874], ["B", "18f", 0.1006, 0.8711, 0.1297], ["O", "18f", 0.005, 0.8167, 0.0756], ["O", "18f", 0.0082, 0.4746, 0.2203], ["O", "18f", 0.0364, 0.5974, 0.3406], ["O", "18f", 0.0367, 0.1455, 0.6314], ["O", "18f", 0.0639, 0.1671, 0.1955]], "relaxed_in": "r²SCAN", "starting_structure": "a measured one from the Crystallography Open Database"}, "ground_state": {"method": "r²SCAN", "program": "our DFT code", "energy_above_hull_meV_per_atom": 4, "magnetic_order": "none"}, "notes_on_the_results": {"notes": ["Charges from +1 to −1 were calculated, in a supercell of 110 atoms whose images lie 13.0 Å apart. There, at one mean-value k-point, away from Γ, VASP relaxed 13 defect structures with PBEsol, and then, with r²SCAN, the best at each charge that the defect held. A relaxation stops, often at its first step in the second functional, once it is predicted to gain under 4 meV more in the first or 8 meV in the second, and that gain is counted. One that runs out of steps may have up to 50 meV left. The size correction (after Kumagai and Oba) uses a static permittivity of 6.3 to 7.7 by axis. Of three sites it is on the one that is lowest at a charge of +1, by 0.41 and 1.15 eV in PBEsol. Its other charges were started only there, and on another site its levels may differ. Of the five sites that O has, only three were calculated.", "VASP then ran HSE06 on three of the defect's structures and on the perfect cell, with the atoms held. Those are the states that were stable in r²SCAN or might become so, and the hybrid hasn't tested any other charge. The valence-band top is the perfect cell's highest level, moved by r²SCAN's step from its k-point to the true top, and the gap of 6.2 eV is HSE06's by our DFT code.", "As the Fermi level rises through the gap, the defect's charge goes from +1 to 0, then −1. (+1/0) lies 5.23 eV above the valence-band top and 0.94 eV below the conduction-band bottom. (0/−1) lies 5.58 eV above the valence-band top and 0.60 eV below the conduction-band bottom.", "Counting from the valence-band top, the study from r²SCAN's energies, in the same gap, has (+1/0) at 5.07 eV; (0/−1) at 5.55 eV.", "At a charge of +1, it has 1 B at 1.39 Å, where O had 1 B at 1.34 Å. At a charge of 0, with one unpaired electron and 54% of the atoms' spin on one B, it has 1 B at 1.50 Å, where O had 1 B at 1.34 Å. At a charge of −1, it has 1 Y at 2.19 Å, 1 K at 2.51 Å, 1 Ba at 2.64 Å and 1 B at 2.64 Å, where O had 1 B at 1.34 Å, 1 Y at 2.33 Å and 1 Ba at 2.69 Å, and lies 0.5 Å off the site, and one B atom has moved 1.3 Å away from the defect's site.", "HSE06 often makes so wide a gap too narrow, by a few tenths of an eV or, in the widest, by over 2 eV, so levels may lie further from one edge or both than is given, and one just inside the true gap may be missed."], "on_the_method": {"known_error": "Twenty donors' levels were 0.13 eV from measured ones on average, but the eight deeper than 0.1 eV were 0.3 off and the worst 1.2."}}, "run_times": {"this_property": ["Our DFT code, r²SCAN single point (55 atoms, 3×3×3 k-mesh): 13 s on 16 vCPUs (Intel Xeon).", "Our DFT code, HSE06 single point (55 atoms, 2×2×2 k-mesh): 1.7 min on 16 vCPUs (AMD EPYC).", "Our DFT code, r²SCAN single point with band energies (55 atoms, 32 k-points, bands at 4 k-points): 26 s on 16 vCPUs (Intel Xeon).", "Our DFT code, r²SCAN DFPT Γ-point phonons, permittivity and Born charges with their ground state (55 atoms, 3×3×3 k-mesh, further k-points of its own for the field's response): 8.7 min on 16 vCPUs (Intel Xeon).", "pydefect, finite-size charge corrections, 14 runs: 2 to 4 s each on 4 vCPUs, summing to 31 s.", "Its runs, timed or not, include those on the perfect crystal, and the semilocal search for the defect's structures."]}}